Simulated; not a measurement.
{"formula": "AgSnTeS4", "space_group": "Imma", "property": "phonon spectrum", "method": {"name": "harmonic phonons by finite displacements in r²SCAN", "program": "Our DFT code for the forces and phonopy 4.13 for the interpolation, with our own scripts for the force constants and sums", "known_error": "In our tests of r²SCAN, 11 of 136 crystals with a measured structure had an imaginary mode, and in 7 crystals whose lowest mode was at 20i to 73i cm⁻¹, VASP's lay within 9 cm⁻¹ of it."}, "notes": ["The force constants are from frozen waves at 5 distinct wavevectors, on a superlattice that is at least 15 Å across.", "The electrons are smeared by 0.15 eV, which weakens any anomaly that comes from the Fermi surface.", "The zone's boundary is listed only where a wave doubles the cell.", "In a metal an imaginary mode can depend on the functional: in our test on a compound without moments, one of about 70i cm⁻¹ in r²SCAN was a real 75 in PBEsol.", "The k-points can move a metal's low modes far: in our tests a denser mesh raised one by half in one metal, and made a large imaginary one real in another.", "The dispersion's lines are in the reciprocal axes of the conventional cell, and run from Γ up to the wave that doubles the primitive cell. A point with * is interpolated, which is least sure for the lowest branches, and can make a real mode imaginary.", "A negative frequency is an imaginary one.", "Wavevectors q are in the reciprocal axes of the conventional cell.", "The values leave out spin–orbit coupling."], "caution": "Some of these results are doubtful; see the notes after them.", "values": {"has_imaginary_modes": true, "most_imaginary_frequency_cm-1": -158, "most_imaginary_at": "q = (0, 0, 1)", "highest_frequency_cm-1": 300, "optical_frequencies_at_gamma_cm-1": [28, 43, 46, 51, 51, 56, 63, 64, 65, 66, 69, 75, 82, 103, 107, 111, 112, 130, 139, 147, 156, 159, 164, 178, 184, 187, 192, 197, 202, 222, 224, 240, 254, 259, 272, 274, 277, 285, 290], "frequencies_at_zone_boundary_cm-1": {"q = (0, 0, 1)": [-158, -105, -26, 33, 42, 42, 46, 47, 57, 64, 66, 66, 77, 80, 90, 93, 95, 112, 113, 119, 119, 123, 144, 148, 153, 154, 159, 164, 182, 192, 193, 194, 226, 229, 246, 256, 265, 269, 272, 276, 281, 291], "q = (1/2, 0, 1/2)": [-115, 19, 26, 27, 45, 45, 51, 55, 60, 61, 65, 66, 70, 76, 77, 92, 102, 105, 110, 112, 115, 133, 135, 148, 149, 163, 164, 167, 178, 188, 200, 203, 228, 229, 245, 252, 263, 269, 272, 276, 282, 290], "q = (0, 1/2, 1/2)": [-108, -62, -51, -10, 27, 39, 42, 43, 56, 58, 61, 62, 67, 74, 81, 86, 93, 98, 106, 118, 123, 123, 126, 134, 148, 162, 174, 183, 186, 191, 193, 196, 225, 230, 250, 256, 258, 267, 272, 277, 280, 300], "q = (1/2, 1/2, 0)": [-90, -90, -47, -47, 30, 30, 50, 50, 59, 59, 64, 64, 69, 69, 80, 80, 99, 99, 102, 102, 118, 118, 141, 141, 148, 148, 170, 170, 192, 192, 199, 199, 230, 230, 251, 251, 266, 266, 274, 274, 283, 283]}, "dispersion_cm-1": {"(ζ, 0, 0)": {"ζ = 0": [0, 0, 0, 28, 43, 46, 51, 51, 56, 63, 64, 65, 66, 69, 75, 82, 103, 107, 111, 112, 130, 139, 147, 156, 159, 164, 178, 184, 187, 192, 197, 202, 222, 224, 240, 254, 259, 272, 274, 277, 285, 290], "ζ = 1/2*": [-96, -53, -43, 22, 38, 43, 49, 55, 58, 60, 64, 65, 70, 77, 81, 91, 97, 100, 117, 119, 133, 134, 134, 146, 154, 154, 161, 165, 177, 194, 196, 199, 228, 229, 247, 253, 261, 270, 272, 274, 284, 286], "ζ = 1": [-158, -105, -26, 33, 42, 42, 46, 47, 57, 64, 66, 66, 77, 80, 90, 93, 95, 112, 113, 119, 119, 123, 144, 148, 153, 154, 159, 164, 182, 192, 193, 194, 226, 229, 246, 256, 265, 269, 272, 276, 281, 291]}, "(0, ζ, 0)": {"ζ = 0": [0, 0, 0, 28, 43, 46, 51, 51, 56, 63, 64, 65, 66, 69, 75, 82, 103, 107, 111, 112, 130, 139, 147, 156, 159, 164, 178, 184, 187, 192, 197, 202, 222, 224, 240, 254, 259, 272, 274, 277, 285, 290], "ζ = 1/2*": [-112, -79, -32, -30, 38, 43, 44, 49, 51, 58, 60, 65, 68, 80, 82, 84, 85, 87, 112, 114, 120, 123, 136, 138, 158, 161, 170, 181, 182, 189, 192, 195, 225, 230, 252, 255, 258, 269, 275, 276, 277, 296], "ζ = 1": [-158, -105, -26, 33, 42, 42, 46, 47, 57, 64, 66, 66, 77, 80, 90, 93, 95, 112, 113, 119, 119, 123, 144, 148, 153, 154, 159, 164, 182, 192, 193, 194, 226, 229, 246, 256, 265, 269, 272, 276, 281, 291]}, "(0, 0, ζ)": {"ζ = 0": [0, 0, 0, 28, 43, 46, 51, 51, 56, 63, 64, 65, 66, 69, 75, 82, 103, 107, 111, 112, 130, 139, 147, 156, 159, 164, 178, 184, 187, 192, 197, 202, 222, 224, 240, 254, 259, 272, 274, 277, 285, 290], "ζ = 1/2*": [-104, -25, 12, 31, 36, 42, 46, 48, 57, 60, 64, 67, 69, 77, 79, 82, 90, 98, 113, 120, 131, 136, 143, 144, 144, 167, 168, 169, 189, 189, 199, 201, 222, 226, 243, 253, 261, 271, 272, 279, 283, 294], "ζ = 1": [-158, -105, -26, 33, 42, 42, 46, 47, 57, 64, 66, 66, 77, 80, 90, 93, 95, 112, 113, 119, 119, 123, 144, 148, 153, 154, 159, 164, 182, 192, 193, 194, 226, 229, 246, 256, 265, 269, 272, 276, 281, 291]}}, "density_of_states": {"bin_width_cm-1": 20, "percent_of_modes": [1, 5, 10, 12, 7, 7, 7, 6, 6, 8, 2, 5, 6, 9, 4], "percent_imaginary": 6.4}, "mean_frequency_cm-1": null, "zero_point_energy_meV_per_atom": null, "vibrational_entropy_J_per_K_mol_atoms": null, "isochoric_heat_capacity_J_per_K_mol_atoms": null}, "structure": {"cell": {"a": 7.682, "b": 8.266, "c": 10.599}, "sites": [["Ag", "4e", 0, 0.25, 0.6415], ["Sn", "4c", 0.25, 0.25, 0.25], ["Te", "4a", 0, 0, 0], ["S", "8h", 0, 0.0252, 0.2516], ["S", "8i", 0.232, 0.25, -0.0017]], "relaxed_in": "r²SCAN", "starting_structure": "a calculated one from the Alexandria database"}, "ground_state": {"method": "r²SCAN", "program": "our DFT code", "energy_above_hull_meV_per_atom": 122, "magnetic_order": "none"}, "notes_on_the_results": {"notes": ["The imaginary modes weren't calculated again with more k-points, although too few can make one where the bands are steep.", "There are imaginary modes at 4 of the 5 wavevectors that were calculated. The lowest calculated mode is 158i cm⁻¹ at the zone-boundary point q = (0, 0, 1). It has 99% of its kinetic energy on S. S moves furthest. So the crystal, as calculated, would distort at 0 K, unless zero-point motion prevents it. Heat can make such a structure stable, which harmonic phonons can't show.", "The sums over the modes don't count as values, since they need every mode to be real. With every imaginary mode, which is 6.4% of all, taken as a real one of the same size, the sums over the zone give a mean frequency of 141 cm⁻¹, a zero-point energy of 26.2 meV per atom, and at 298 K an entropy of 40.7 and a heat capacity of 23.7 J/(K·mol of atoms). The lowest gap in the spectrum runs from 204 to 221 cm⁻¹."]}, "run_times": {"this_property": ["Our DFT code, r²SCAN single point (14 atoms, 128 k-points): 45 s on 4 vCPUs (Intel Xeon).", "Our DFT code, r²SCAN single point, 64 runs: from 11 s (14 atoms, 128 k-points) to 77 s (28 atoms, 64 k-points) on 16 vCPUs, summing to 36 min.", "phonopy, phonon spectrum and thermal properties from given force constants (14 atoms): 2 s on 4 vCPUs (Intel Xeon).", "phonopy, phonon density of states from given force constants (14 atoms): 1 s on 4 vCPUs (Intel Xeon).", "phonopy, phonon dispersion from given force constants (14 atoms): 1 s on 4 vCPUs (Intel Xeon).", "Together these used 9.7 vCPU-hours."]}}